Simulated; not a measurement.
{"formula": "ZrSeS", "space_group": "P3m1", "property": "relaxed structure and ground state", "method": {"name": "r²SCANh", "program": "dft", "in_general": "The crystal is relaxed with density functional theory in a plane-wave PAW code, using r²SCANh, a hybrid of r²SCAN with a tenth of exact exchange, with spin. DFT starts from a learned potential's guess (PET-MAD or PET-OMat) where that lies near the starting structure, and from the starting structure too where the guess goes far. A few collinear magnetic orders are tried wherever a moment survives, and the relaxation keeps the starting symmetry unless such an order lowers it. All this is at 0 K, for perfectly ordered crystals, without zero-point energy, spin–orbit coupling, a Hubbard U or long-range dispersion forces. Here r²SCAN relaxes each crystal first and searches its magnetic orders. r²SCANh then relaxes it again on a coarser k-mesh, and its energy is corrected to the usual mesh by the change that r²SCAN shows between the two. That leaves an error of about 2 meV per atom in an insulator, and up to 20 in a metal. Where both functionals give a crystal no moments and a gap of over 0.15 eV, and r²SCAN shows that the coarser mesh displaces its structure, that is corrected in the same way.", "caveats": ["Real crystals have S and Se mixed at random. This is an ordered model, with S on one side of each layer and Se on the other."]}, "values": {"volume_Å3_per_atom": 25.39, "density_g_per_cm3": 4.41, "formation_energy_eV_per_atom": -1.733, "band_gap_eV": 1.51, "least_direct_gap_eV": 2.12, "magnetic_order": "none"}, "structure": {"cell": {"a": 3.746, "c": 6.27}, "sites": [["Zr", "1a", 0, 0, 0], ["Se", "1b", "1/3", "2/3", 0.2567], ["S", "1c", "2/3", "1/3", 0.7801]], "relaxed_in": "r²SCANh", "starting_structure": "a calculated one from the Materials Project", "before_relaxation": {"space_group": "P3m1", "cell": {"a": 3.75, "c": 6.235}, "sites": [["Zr", "1a", 0, 0, 0], ["Se", "1b", "1/3", "2/3", 0.2591], ["S", "1c", "2/3", "1/3", 0.7784]]}}, "notes_on_the_results": {"notes": ["Relaxed ZrSeS: space group P3m1, 3 atoms in the primitive cell, 25.39 Å³ per atom, 4.41 g/cm³", "Neighbours: Zr has 3 S at 2.56 Å and 3 Se at 2.70 Å [ZrS₃Se₃ octahedron]. Se has 3 Zr at 2.70 Å. S has 3 Zr at 2.56 Å. The shortest Zr–Zr distance is 3.75 Å.", "The strongest bonds, judged by their lengths, form layers, and the shortest contact between those is Se–S at 3.93 Å.", "Formation energy: −1.733 eV per atom, from ω-Zr (space group P6/mmm; r²SCANh puts this form 13 meV per atom lower than hcp Zr), trigonal Se (space group P3_121) and orthorhombic S₈ (space group Fddd).", "Magnetism: no moments.", "r²SCAN had relaxed the crystal to 25.45 Å³ per atom.", "Band gap (r²SCANh): 1.51 eV, indirect, from Γ to L. The least direct gap is 2.12 eV, at Γ. On this structure r²SCAN's gap is 1.00 eV, and its least direct gap is 1.58 eV."]}, "run_times": {"this_calculation": ["r²SCAN single point, 5 runs (3 atoms): from 3 s (75 k-points) to 6 s (576 k-points) on 4 vCPUs (AMD EPYC), summing to 23 s.", "r²SCAN relaxation, 4 runs (3 atoms): from 4 s (75 k-points, 5 steps) to 10 s (576 k-points, 8 steps) on 4 vCPUs (AMD EPYC), summing to 31 s.", "r²SCANh relaxation (3 atoms, 75 k-points, 5 steps): 8 s on 16 vCPUs (AMD EPYC).", "r²SCANh single point (3 atoms, 75 k-points): 17 s on 16 vCPUs (Intel Xeon).", "r²SCAN single point with band energies, 2 runs (3 atoms, 144 k-points): 4 s (bands at 26 k-points) and 8 s (bands at 125 k-points) on 4 vCPUs (AMD EPYC).", "r²SCANh single point with band energies (3 atoms, 243 k-points, bands at 1 k-point): 21 s on 16 vCPUs (Intel Xeon).", "Together these used 17 vCPU-minutes."]}}